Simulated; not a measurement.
{"formula": "Ba2Sc2Bi2S", "space_group": "I4/mmm", "property": "plasma frequency and Fermi velocity", "method": {"name": "r²SCAN+rVV10", "program": "The DFT code and BoltzTraP2 26.3.1", "known_error": "In our tests on 28 metals, its plasma frequencies missed the measured ones by 13% in the median and were mostly too high, most of all in the magnets Fe and FeSn, at 1.7 and 2.6 times the measured."}, "notes": ["BoltzTraP2 interpolated the bands from 244 irreducible k-points. The sums over the Fermi surface are at 300 K, without spin–orbit coupling. The plasma frequency is Drude's, unscreened. All electrons are taken to have one mean free path λ, which isn't calculated. Correlations that make electrons heavier are left out.", "These are the figures of the magnetic order that is given, and can change much with that order."], "caution": "The crystal's structure or ground state is in some doubt; see the notes after the results.", "values": {"plasma_frequency_eV": 2.03, "rms_fermi_velocity_1e5_m_per_s": 2.32, "resistivity_times_mean_free_path_1e-16_ohm_m2": 32.5, "lowest_plasma_frequency_eV": 1.51, "highest_plasma_frequency_eV": 2.24, "resistivity_times_mean_free_path_along_best_axis_1e-16_ohm_m2": 27.7, "resistivity_times_mean_free_path_along_worst_axis_1e-16_ohm_m2": 49.3, "spin_polarisation_of_current_percent": 13}, "structure": {"cell": {"a": 4.948, "c": 17.868}, "sites": [["Ba", "4e", 0, 0, 0.1732], ["Sc", "4c", 0, 0.5, 0], ["Bi", "4e", 0, 0, 0.383], ["S", "2a", 0, 0, 0]], "relaxed_in": "r²SCAN+rVV10", "starting_structure": "a calculated one from the Alexandria database"}, "ground_state": {"method": "r²SCAN+rVV10", "program": "dft", "energy_above_hull_meV_per_atom": 21, "magnetic_order": "ferromagnetic", "kind_of_order_is_decided_in_this_method": false}, "notes_on_the_results": {"notes": ["The plasma frequency is 2.24 eV in the ab plane and 1.51 along c, with a root mean square of 2.03.", "The resistivity times λ is 27.7 × 10⁻¹⁶ Ω m² in the ab plane and 49.3 along c, with a harmonic mean of 32.5.", "The mean plasma frequency is 1.53 eV for the majority spin and 1.33 eV for the minority spin, which add in squares. In these sums the two spins have 0.75 and 0.16 states per eV and atom, with root-mean-square velocities of 1.92 and 3.66 × 10⁵ m/s. With one relaxation time, the current's spin polarisation is 13%, in favour of the majority spin.", "The remaining notes are on the crystal's structure and ground state.", "The magnetic order is undecided, since the lowest states are too close to rank with confidence. DFT often gives a metal weak moments that the real one lacks, so this one's may not be real."]}, "run_times": {"this_property": ["r²SCAN+rVV10 single point with band energies, 5 runs (7 atoms, 392 k-points, spin-polarised): from 12 s (bands at 46 k-points) to 24 s (bands at 320 k-points) on 16 vCPUs (AMD EPYC), summing to 91 s.", "BoltzTraP2, band interpolation and Boltzmann transport, 3 runs (7 atoms, 11 bands): from 3 s (46 irreducible k-points) to 3 s (244 irreducible k-points) on 4 vCPUs (AMD EPYC), summing to 9 s.", "Together these used 25 vCPU-minutes."]}}